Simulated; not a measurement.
{"formula": "SrMgCu", "space_group": "Immm", "property": "Bader charges", "method": {"name": "r²SCAN, with Bader's analysis of the density", "program": "our DFT code", "known_error": "In our tests on over 100 crystals, our DFT code's and VASP's mean charges of an element differed by 0.01 e in the median, and by about 0.3 e at most, in perchlorates, where our DFT code's match a calculation with all the electrons."}, "notes": ["A Bader charge is not an oxidation state: in a salt it's usually smaller, and in an alloy it also counts how the atoms share the space.", "Our own script averages the atoms' charges, and gives any maximum of the density on a bond between two like atoms of a non-metal or metalloid to those atoms.", "Electrons between the atoms, as in an electride, count as an atom's unless the density has a maximum there."], "structure": {"cell": {"a": 4.322, "b": 6.325, "c": 11.733}, "sites": [["Sr", "4i", 0, 0, 0.3009], ["Mg", "4g", 0, 0.2278, 0], ["Cu", "4j", 0.5, 0, 0.0992]], "relaxed_in": "r²SCAN", "starting_structure": "a calculated one from the Alexandria database"}, "values": {"mean_charges_e": {"Sr": 1.23, "Mg": 0.6, "Cu": -1.84}, "mean_basin_volumes_Å3": {"Sr": 23.2, "Mg": 20.4, "Cu": 36.6}}, "ground_state": {"method": "r²SCAN", "program": "our DFT code", "energy_above_hull_meV_per_atom": 65, "magnetic_order": "none"}, "notes_on_the_results": {"notes": ["The remaining notes are on the crystal's structure and ground state.", "Another structure of this formula, one from Alexandria in space group Pnma, lies 5 meV per atom below the crystal."]}, "run_times": {"this_property": ["Our DFT code, r²SCAN single point with Bader charges (6 atoms, 648 k-points): 35 s on 4 vCPUs (Intel Xeon)."]}}